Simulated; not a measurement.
{"formula": "Li2SO4·H2O", "space_group": "P2_1", "property": "relaxed structure and ground state", "method": {"name": "PBE+D3", "program": "dft", "in_general": "The crystal is relaxed with density functional theory in a plane-wave PAW code, using PBE+D3, with spin. That is PBE, a GGA functional, with the D3(BJ) correction for dispersion forces. DFT starts from a learned potential's guess (PET-MAD or PET-OMat) where that lies near the starting structure, and from the starting structure too where the guess goes far. A few collinear magnetic orders are tried wherever a moment survives, and the relaxation keeps the starting symmetry unless such an order lowers it. All this is at 0 K, for perfectly ordered crystals, without zero-point energy, spin–orbit coupling or a Hubbard U."}, "structure": {"cell": {"a": 5.453, "b": 4.807, "c": 8.137, "beta": 107.06}, "sites": [["Li", "2a", 0.0592, 0, 0.3953], ["Li", "2a", 0.1976, 0.5076, 0.0088], ["H", "2a", 0.4737, 0.9005, 0.3153], ["H", "2a", 0.4944, 0.6435, 0.5449], ["S", "2a", 0.2106, 0.0093, 0.7924], ["O", "2a", 0.0565, 0.1193, 0.6212], ["O", "2a", 0.1083, 0.1282, 0.9291], ["O", "2a", 0.1829, 0.6995, 0.7913], ["O", "2a", 0.4152, 0.969, 0.4111], ["O", "2a", 0.4832, 0.0906, 0.8244]], "relaxed_in": "PBE+D3", "starting_structure": "a measured one from the Crystallography Open Database", "before_relaxation": {"space_group": "P2_1", "cell": {"a": 5.454, "b": 4.857, "c": 8.173, "beta": 107.37}, "sites": [["Li", "2a", 0.0609, 0, 0.3943], ["Li", "2a", 0.1967, 0.5103, 0.0062], ["H", "2a", 0.4673, 0.9042, 0.3082], ["H", "2a", 0.4955, 0.643, 0.5634], ["S", "2a", 0.2076, 0.0134, 0.7922], ["O", "2a", 0.0662, 0.1273, 0.6217], ["O", "2a", 0.1003, 0.1364, 0.9217], ["O", "2a", 0.169, 0.7148, 0.7896], ["O", "2a", 0.4127, 0.9854, 0.397], ["O", "2a", 0.478, 0.0844, 0.8297]]}}, "values": {"volume_Å3_per_atom": 10.2, "density_g_per_cm3": 2.08, "formation_energy_eV_per_atom": -1.69, "band_gap_eV": 5.87, "least_direct_gap_eV": 5.87, "magnetic_order": "none"}, "measured": ["Measured at an unlisted temperature: a = 5.454 Å, b = 4.857 Å, c = 8.173 Å and β = 107.37° (Smith et al., The Journal of Chemical Physics, 1968; COD 1008190). The relaxed volume is 1.3% smaller. In the measured cell, the relaxed fractional coordinates put every atom within 0.16 Å of its measured place."], "notes_on_the_results": {"notes": ["Relaxed Li₂SO₄·H₂O: space group P2_1, 20 atoms in the primitive cell, 10.20 Å³ per atom, 2.08 g/cm³", "Neighbours: Li1 and Li2 have 4 O at 1.91 to 1.98 Å [LiO₄ tetrahedron, angles 101 to 122°]. H1 and H2 have 1 O at 0.98 to 0.99 Å, and face 1 O at 1.88 to 1.93 Å (O–H···O 148 to 157°). S has 4 O (1 at 1.48 and 3 at 1.50 Å). O1, O2 and O3 have 1 S at 1.50 Å and 2 Li at 1.93 to 1.98 Å. O4 has 2 H at 0.98 and 0.99 Å (109° apart) and 1 Li at 1.91 Å. O5 has 1 S at 1.48 Å and 1 Li at 1.91 Å. The shortest Li–Li distance is 3.12 Å.", "Formation energy: −1.690 eV per atom, from bcc Li (space group Im-3m), H₂ molecules, orthorhombic S₈ (space group Fddd) and O₂ molecules.", "Magnetism: no moments survive from a start with parallel spins.", "Band gap (PBE+D3): 5.87 eV, direct, at Γ. The valence bands are as high at a point near k = (0, 0.43, 0), to within 0.01 eV. Here k is in the reciprocal axes of the conventional cell."]}, "run_times": {"this_calculation": ["PBE+D3 single point, 2 runs (20 atoms): 10 s (48 k-points, spin-polarised) and 10 s (192 k-points) on 4 vCPUs (AMD EPYC).", "PBE+D3 relaxation (20 atoms, 48 k-points, 12 steps): 44 s on 4 vCPUs (AMD EPYC).", "PBE+D3 single point with band energies (20 atoms, 48 k-points, bands at 112 k-points): 7 s on 16 vCPUs (AMD EPYC).", "PBE+D3 single point with band energies (20 atoms, 48 k-points, bands at 15 k-points): 6 s on 4 vCPUs (AMD EPYC).", "s-dftd3, D3 dispersion energies at several volumes (20 atoms): 2 s on 4 vCPUs (AMD EPYC).", "Together these used 6.7 vCPU-minutes."]}}